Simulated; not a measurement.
{"formula": "Y5InAl2", "space_group": "I4/mcm", "property": "orbital make-up of the electronic states", "method": {"name": "r²SCAN, with Löwdin's projections of the states", "program": "our DFT code", "known_error": "In our tests on 61 crystals, our DFT code and VASP agreed within 0.05 eV on a centre and 1 point on a share nine times in ten, but another choice of orbitals often changes a share by 10 to 60% of itself, and typically moves a centre by 0.1 eV, or by 0.3 for an early metal's d and 0.7 for a metal's p."}, "notes": ["Our DFT code projects the states on free atoms' orbitals, made orthogonal by Löwdin's method, and our own script averages over energy, so counts and shares are approximate.", "A shell's centre is the mean energy of the middle 80% of its filled states, over all its element's atoms, and its marks are the means around their 10% and 90% points. Its count includes its share of the bonds, so a formally empty shell has one too.", "Energies are from the Fermi level, and states are counted down to −17 eV. A shell may have gaps between its marks, so its centre is a mean and needn't be a level. Weight in a distant band can pull a mark far out, and the centre too.", "Densities of states are of both spins, and are converged to about 5%, except beside narrow peaks and in dips. Those at the Fermi level are averaged over about 0.1 eV, so beside a steep edge they take in its tail.", "The rest of the states lies in shells that aren't named, such as most elements' outer s, or in no orbital, as between the atoms. Most metals' empty p shells aren't projected on, so their neighbours' counts and shares take in part of that weight.", "The d shell of Y is wide enough to take in part of the neighbours' states, so its weight in the filled states and at the Fermi level can be too high.", "These states are calculated without spin–orbit coupling, which would split In 5p."], "caution": "The crystal's structure or ground state is in some doubt; see the notes after the results.", "structure": {"cell": {"a": 7.887, "c": 14.349}, "sites": [["Y", "4c", 0, 0, 0], ["Y", "16l", 0.1681, 0.6681, 0.145], ["In", "4a", 0, 0, 0.25], ["Al", "8h", 0.3787, 0.8787, 0]], "relaxed_in": "r²SCAN", "starting_structure": "a calculated one from the Alexandria database"}, "values": {"filled_shells": {"Y 4d": {"electrons_per_atom": 1.9, "centre_eV": -1.38, "lower_mark_eV": -4.3, "upper_mark_eV": -0.3}, "In 5s": {"electrons_per_atom": 1.2, "centre_eV": -5.57, "lower_mark_eV": -6.1, "upper_mark_eV": -4.0}, "In 5p": {"electrons_per_atom": 2.8, "centre_eV": -1.42, "lower_mark_eV": -3.0, "upper_mark_eV": -0.5}, "Al 3p": {"electrons_per_atom": 2.5, "centre_eV": -1.59, "lower_mark_eV": -4.0, "upper_mark_eV": -0.5}}, "states_at_the_fermi_level_per_eV_per_atom": 0.58, "mean_states_per_eV_per_atom_in_ranges_from_the_fermi_level": {"−1.5 to 0 eV": 0.94, "−0.3 to 0 eV": 0.55, "0 to 0.3 eV": 0.75, "0 to 1.5 eV": 0.96}, "shares_at_the_fermi_level_percent": {"Y 4d": 76, "Al 3p": 12, "In 5p": 3, "the rest": 8}, "states_at_the_fermi_level_per_eV_per_atom_of_its_element": {"Y 4d": 0.71, "In 5s": 0.007, "In 5p": 0.13, "Al 3p": 0.29}}, "ground_state": {"method": "r²SCAN", "program": "our DFT code", "energy_above_hull_meV_per_atom": 0, "magnetic_order": "ferromagnetic", "kind_of_order_is_decided_in_this_method": false}, "notes_on_the_results": {"notes": ["Within 1.5 eV of the Fermi level the density of states, per eV and atom and averaged over about 0.1 eV, is highest (1.53) at +0.55 eV. It stays above half of that from +0.18 to +1.03 eV. Within 1.5 eV of the Fermi level it is lowest (0.31) at the upper end of that range.", "The remaining notes are on the crystal's structure and ground state.", "DFT often gives a metal weak moments that the real one lacks, so this one's may not be real."]}, "run_times": {"this_property": ["Our DFT code, r²SCAN single point with density of states, 2 runs (16 atoms, 5×5×5 k-mesh, 10×10×10 k-mesh for the density of states, spin-polarised): 58 s to 1.7 min each on 16 vCPUs (AMD EPYC)."]}}